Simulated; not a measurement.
{"film": "amorphous InGaZnO₄ of low density (4.75 g/cm³)", "defect": "an oxygen vacancy", "method": "Plane-wave PAW DFT in VASP 6.6.1, with the potentials In_d, Ga_d_GW, Zn, O and H, at 450 eV, in a periodic amorphous cell of about 72 metal atoms, made self-consistent at the one k-point (¼, ¼, ¼). Each run begins with a rough one in PBEsol, which in a charged cell gives a BRMIX warning, as it starts from neutral atoms. Every run is a single point at a structure that r²SCAN relaxed in our DFT code, in a cell that a learned potential had quenched. A defect's structure is a minimum from a search about one site. It needn't be the lowest there, nor its charge the stable one. The cell has one defect for about 100 O, and a uniform background cancels any charge. Its O are matched to the perfect film's by the least movement, which also names any vacant site, and a distance from the defect is from the nearest of that site and its H. r²SCAN and LAK are meta-GGAs, and HSE06 is a screened hybrid. A quadrupole coupling, as NMR sees it, is C_Q = eQV_zz/h, where V_zz is the largest principal value in size of the electric field gradient at the nucleus, with the atoms at rest and no spin. η is that tensor's asymmetry, from 0 to 1, and near 1 the sign of C_Q means little. Q is 2.85783 for ²H, −25.58 for ¹⁷O, 772 for ¹¹⁵In, 107 for ⁷¹Ga and 122 for ⁶⁷Zn, in mb (Pyykkö, Mol. Phys. 116, 1328, 2018), the last good to 8%. The cores are frozen, so their polarisation is left out. The atoms described are any H, any hydroxyl's O, the nearest metal to any H on metal and, where electrons are trapped, the nearby metal or pair of metals whose spheres gain most s electrons in r²SCAN. Beside an H, those must also match the metals that hold the electrons in our DFT code. If that leaves no O or no metal, the most changed one is added, which is that within 4 Å whose 1s level the defect moves most, up or down. In, Ga and Zn count as bonded to O within 2.65, 2.35 and 2.5 Å, and to H within 2.45, 2.2 and 2.25, and H to O within 1.3.", "film's_making": "The film is modelled by 8 cubic, periodic and stoichiometric cells of 168 atoms, with no surface and no hydrogen of their own. A learned potential cooled each from a melt, at 10 K/ps from 1,900 to 700 K, in a swollen box that it then released, which left it less dense, with wider voids. r²SCAN relaxed the cells to zero pressure, though a cube keeps a shear stress of about 1 GPa, and aged them: it put a vacancy (neutral, and +2) or a proton at each O, or a hydride beside each metal atom, relaxed, undid that and relaxed again, and kept any form that was over 0.04 eV lower with no O–O or metal–metal bond. A wider search can still find lower ones. A sputtered or ALD film isn't made so, and its structure may differ.", "known_errors": "Against PySCF's r²SCAN with all electrons in 11 small molecules, the gradients at In, Ga and Zn were on average 10 to 12% too small with the usual potentials, and 2 to 4% with semicore ones, which free the next s and p shells. With either they were about 4% too small at O, and 3% too large at H. In four cells of amorphous InGaZnO₄, semicore potentials raised In's by 10%, Ga's by 9% and Zn's by 4%. No value here is corrected for that. In five defects' cells with the usual potentials, a cutoff of 600 eV or four k-points moved an element's in r²SCAN by under 1% on average. No larger cell was tried, and no second code has repeated a film.", "lab_check": "Against seven measured couplings of Zn, Ga and O in crystalline oxides and hydroxides, r²SCAN's median miss was 20%, which misses our bar of 15%, LAK's 20% and HSE06's 18%. r²SCAN's were 20 to 26% too small at three Ga, 43% at the one Zn, and up to 17% too large at three O. With semicore potentials, which we tried afterwards, its median miss was 18%. We found none at In or H, or in a film.", "series": "Quadrupole couplings: oxygen vacancies in amorphous InGaZnO₄ of low density (4.75 g/cm³)", "cell": {"name": "cell 1, site 164", "atoms_with_no_defect": "In24 Ga24 Zn24 O96", "side_Å": 13.92, "film's_density_g/cm³": 4.75}, "charge": "+2", "metals_about_the_vacant_site_in_the_perfect_film": "InGaZn", "atoms_within_4_Å_of_the_defect_or_described_below,_by_their_numbers_in_this_cell,_xyz_in_Å": "the vacant site: 0.00 0.00 0.00; In 5: -1.33 1.69 -0.88; Zn 54: 2.16 -0.16 -0.94; O 73: -1.18 -2.15 0.74; O 135: -0.36 0.81 -2.50; Ga 37: -2.12 -1.58 -0.73; O 80: -1.53 2.05 1.10; O 163: -2.73 0.15 -0.67; Zn 70: 0.78 -2.56 1.07; O 146: 2.52 -1.52 0.39; O 122: 1.71 -1.52 -2.14; O 97: -1.29 -2.09 -2.29; O 125: 2.86 1.47 -1.46; Zn 57: -2.28 0.93 2.53; O 99: -1.84 -0.81 3.17; O 133: -0.39 3.38 -1.59; O 142: 0.96 -3.73 -0.50; Ga 41: 2.49 -2.84 -1.07; Ga 35: -2.08 -2.44 2.35; Zn 61: 3.37 2.09 0.25", "about_this_form": ["The film doesn't go back once this defect is undone, so its changes include a lasting rearrangement."], "nuclei": [{"nucleus": "¹⁷O of atom 163", "is": "the most changed O within 4 Å", "neighbours_(and_how_many_O_each_metal_has)": "Ga at 1.84 Å (4 O), Zn at 1.89 Å (3 O), In at 2.09 Å (4 O)", "from_the_defect_Å": 2.82, "in_the_perfect_film": "Zn at 1.85 Å (3 O), Ga at 1.86 Å (4 O), In at 2.19 Å (5 O)", "moved_from_there_Å": 0.17, "in_the_perfect_film_in_r²SCAN": {"C_Q_MHz": 4.64, "η": 0.31}, "C_Q_MHz": {"r²SCAN": 5.5, "LAK": 5.17, "HSE06": 5.7}, "η": {"r²SCAN": 0.15, "LAK": 0.18, "HSE06": 0.18}}, {"nucleus": "⁶⁷Zn of atom 54", "is": "the most changed metal within 4 Å", "neighbours": "O at 1.84, 1.87 and 1.94 Å; nearest metal Ga at 2.71 Å", "from_the_defect_Å": 2.36, "in_the_perfect_film": "O at 1.89, 1.93, 1.93 and 2.12 Å; nearest metal Ga at 2.81 Å", "moved_from_there_Å": 0.49, "in_the_perfect_film_in_r²SCAN": {"C_Q_MHz": 24.1, "η": 0.66}, "C_Q_MHz": {"r²SCAN": 50.4, "LAK": 51.0, "HSE06": 51.5}, "η": {"r²SCAN": 0.5, "LAK": 0.48, "HSE06": 0.55}}], "other_atoms_within_4_Å": {"columns": "the atom (and its neighbours), its distance from the defect in Å, C_Q in MHz in the perfect film in r²SCAN, the same here in r²SCAN, LAK and HSE06, and η here in r²SCAN", "rows": ["In 5 (4 O, was 5 O) 2.32 331 610 596 641 0.21", "O 73 (Ga2Zn) 2.56 4.86 5.86 5.40 6.05 0.60", "O 135 (In2Ga) 2.65 4.13 -3.67 -3.41 -3.86 0.94", "Ga 37 (4 O) 2.75 17.0 21.8 21.7 22.5 0.09", "O 80 (InGaZn) 2.79 4.46 4.48 4.01 4.75 0.60", "Zn 70 (4 O) 2.88 26.1 -23.5 -23.7 -24.1 0.93", "O 146 (GaZn3) 2.97 -2.38 -1.66 -1.63 -1.70 0.25", "O 122 (Ga2Zn) 3.13 4.50 4.07 3.85 4.20 0.54", "O 97 (Ga3) 3.35 4.09 2.85 2.72 2.86 0.30", "O 125 (InZn2) 3.53 4.23 4.09 3.78 4.27 0.68", "Zn 57 (4 O) 3.53 -25.5 -23.2 -23.5 -24.4 0.48", "O 99 (GaZn2) 3.75 5.17 4.72 4.40 4.86 0.69", "O 133 (In4) 3.76 2.13 2.59 -2.31 2.80 0.96", "O 142 (Ga2Zn) 3.89 -4.53 4.29 4.05 4.35 0.94", "Ga 41 (4 O) 3.93 -17.9 -24.8 -24.9 -25.9 0.74", "Ga 35 (4 O) 3.98 -15.0 -17.3 -17.4 -18.3 0.22", "Zn 61 (3 O) 3.98 57.3 56.4 57.2 57.3 0.17"]}, "run_times": ["r²SCAN ground state, with core levels and field gradients, in VASP, 2 runs (167 to 168 atoms): 685 to 1,227 s each on 16 vCPUs (AMD EPYC, Intel Xeon).", "LAK ground state, with core levels and field gradients, in VASP (167 atoms): 982 s on 16 vCPUs (Intel Xeon).", "HSE06 ground state, with core levels and field gradients, in VASP (167 atoms): 3,511 s on 16 vCPUs (AMD EPYC)."]}